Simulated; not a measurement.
{"formula": "FeRuIr2", "space_group": "P4/mmm", "property": "magnetic moments under pressure", "method": {"name": "r²SCAN, from cells of slightly less and more volume with the shape and atoms relaxed, at 0 K", "program": "dft", "known_error": "In our tests of r²SCAN on three strongly magnetic metals, the net moment's fall with pressure was within 12% of the measured one in two of them, but three times too small in YFe₂, and in 29 crystals whose d ln m/d ln V was 1 or more, another meta-GGA found no magnetic order in half, and typically differed by a factor of two in the rest."}, "notes": ["The values leave out spin–orbit coupling.", "The remaining notes are on the crystal's structure and ground state.", "r²SCAN puts the magnetic metals Cr, Fe and Co too low in energy beside many of their compounds, so one that has been made can seem unstable, most of all where that element is among its competing phases.", "r²SCAN can give a metal moments that are too large, or that the real one lacks, and can choose the wrong order."], "values": {"log_moment_slope_with_log_volume": 0.89, "hydrostatic_bulk_modulus_GPa": 293}, "structure": {"cell": {"a": 2.71, "c": 7.373}, "sites": [["Fe", "1a", 0, 0, 0], ["Ru", "1b", 0, 0, 0.5], ["Ir", "2h", 0.5, 0.5, 0.2443]], "relaxed_in": "r²SCAN", "starting_structure": "a calculated one from the Alexandria database"}, "ground_state": {"method": "r²SCAN", "program": "dft", "energy_above_hull_meV_per_atom": 47, "magnetic_order": "antiferromagnetic"}, "notes_on_the_results": {"notes": ["With 2% less and more volume (steps of 0.02 in ln V), and the shape and atoms relaxed, in the same magnetic order, the pressure changes by +6.14 and −5.58 GPa, which is a bulk modulus of 293 GPa. Each 1% of volume changes a by 0.32% and c by 0.36%.", "The integral of the spin density's size, which is 0.87 μB per atom, changes by −1.85% when squeezed and by +1.71% when stretched, so d ln m/d ln V is 0.89."]}, "run_times": {"this_property": ["r²SCAN relaxation in a fixed cell, 5 runs (8 atoms, 800 k-points, spin-polarised): from 13 s (2 steps) to 15 s (3 steps) on 16 vCPUs, summing to 72 s."]}}